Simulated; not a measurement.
{"formula": "Zn0.2Mg1.8PN3", "space_group": "Cmc2_1", "property": "random alloy", "of": {"alloy": "(Zn1-xMgx)2PN3", "x": 0.9}, "method": {"name": "r²SCAN on a special quasirandom cell of 120 atoms, at 0 K and without the entropy of mixing; the gap is HSE06's without spin–orbit coupling, self-consistent on one k-point, plus what a dense mesh adds in the end members, and with degenerate band edges averaged", "program": "The DFT code, and icet 4.0 for the arrangement", "known_error": "In our tests on crystals other than halides to which it gave 4 to 6 eV, HSE06 missed 14 measured band gaps by 0.4 eV on average, nearly always too narrow, and 28 edges of absorption by as much, either way."}, "notes": ["A point with no name holds a band edge of an end member, and in the alloy may lie on a valley's slope.", "In our tests two codes' mixing energies differed by up to 1.3 meV per atom, which here would be 0.04 eV in the interaction parameter.", "The cell holds only 4 Zn atoms, so it is a rough stand-in for a random alloy, above all for the bowing.", "The distances are means over each shared site's 4 nearest atoms.", "The formation energy is relative to hcp Mg, hcp Zn, black P (measured enthalpies usually start from red P or else from white P, which lies higher) and N₂ molecules.", "Coordinates of k are in the reciprocal axes of the conventional cell."], "structure": {"cell": {"a": 9.676, "b": 5.626, "c": 4.742}, "sites": [[{"Zn": 0.1, "Mg": 0.9}, "8b", 0.1636, 0.1655, 0], ["P", "4a", 0, 0.3382, 0.5167], ["N", "4a", 0, 0.389, 0.8698], ["N", "8b", 0.1409, 0.1969, 0.4432]], "relaxed_in": "r²SCAN", "starting_structure": "one between the relaxed Zn2PN3 and Mg2PN3, both begun in the structure of Zn2PN3, which is a calculated one from the Materials Project"}, "values": {"band_gap_eV": 4.92, "band_gap_with_spin_orbit_eV": 4.92, "gap_type": "indirect", "valence_top_at": "near k = (0, 0, 0.48)", "conduction_bottom_at": "Γ", "least_direct_gap_at_the_points_calculated_eV": 5.8, "gaps_to_the_conduction_edge_at_other_points_eV": {"near k = (1, 0.27, 0.29)": 5.38}, "bowing_at_this_x_eV": 0.68, "end_members_gaps_in_this_structure_eV": {"Zn2PN3": 4.17, "Mg2PN3": 5.07}, "mixing_energy_meV_per_atom": 0.5, "interaction_parameter_eV_per_shared_site": 0.017, "formation_energy_eV_per_atom": -1.067, "density_g_per_cm3": 3.34, "volume_Å3_per_atom": 10.75, "volume_above_vegards_law_percent": 0.0, "mean_nearest_neighbour_distances_Å": {"Zn–N": 2.06, "Mg–N": 2.09}}, "ground_state": {"method": "r²SCAN", "program": "dft", "energy_above_hull_meV_per_atom": 1}, "notes_on_the_results": {"notes": ["The bowing is of the gap from near k = (0, 0, 0.48) to Γ, which is 4.27 eV in Zn2PN3 and 5.07 in Mg2PN3.", "The structure is the supercell's average, in Zn2PN3's symmetry, and the atoms lie up to 0.11 Å from its sites. A learned potential took the relaxation's first steps, and DFT finished it."]}, "run_times": {"this_property": ["r²SCAN single point, 2 runs (12 atoms): 10 s (72 k-points, spin-polarised) and 14 s (300 k-points) on 4 vCPUs (AMD EPYC).", "r²SCAN relaxation (12 atoms, 72 k-points, 6 steps): 11 s on 4 vCPUs (AMD EPYC).", "r²SCAN single point with band energies, 3 runs (12 atoms, 72 k-points): from 7 s (bands at 23 k-points) to 13 s (bands at 101 k-points) on 4 vCPUs (AMD EPYC), summing to 27 s.", "The learned potential PET-MAD, first guess at the structure, which DFT may not use (12 atoms): 20 s on 4 vCPUs (AMD EPYC).", "r²SCAN single point, 5 runs (12 atoms): from 9 s (72 k-points, spin-polarised) to 11 s (80 k-points) on 4 vCPUs (AMD EPYC), summing to 51 s.", "r²SCAN relaxation, 3 runs (12 atoms): from 7 s (48 k-points, 2 steps) to 11 s (48 k-points, 7 steps) on 4 vCPUs (AMD EPYC), summing to 28 s.", "r²SCAN relaxation (120 atoms, 2×2×2 k-mesh, 5 steps): 78 s on 16 vCPUs (Intel Xeon).", "r²SCAN single point with band energies, 5 runs (12 atoms): from 6 s (10 k-points, bands at 5 k-points) to 14 s (72 k-points, bands at 96 k-points) on 4 vCPUs (AMD EPYC), summing to 44 s.", "r²SCAN single point with band energies (120 atoms, 1 k-point, bands at 4 k-points): 27 s on 16 vCPUs (AMD EPYC).", "The learned potential PET-MAD, relaxations of the shaken end members, with the choice of their supercell (120 atoms): 58 s on 4 vCPUs (AMD EPYC).", "HSE06 single point with band energies, 4 runs (12 atoms, bands at 5 k-points): from 11 s (48 k-points) to 14 s (10 k-points) on 16 vCPUs (AMD EPYC), summing to 49 s.", "icet and the learned potential PET-MAD, search for a special quasirandom structure, and its relaxation to start DFT from (120 atoms): 3.3 min on 4 vCPUs (AMD EPYC).", "r²SCAN+SOC single point with band energies, 2 runs (12 atoms, 10 k-points, bands at 5 k-points): 12 to 13 s each on 4 vCPUs (AMD EPYC).", "HSE06 single point with unfolded bands (120 atoms, 1 k-point, bands at 3 k-points): 21 min on 16 vCPUs (Intel Xeon).", "Together these used 6.8 vCPU-hours.", "Its runs, timed or not, include those on its pure end members."]}}